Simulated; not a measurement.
{"fragment": "cyclo[C(CH(CH3)2)CH2CH2CH(CH3)CHCH]", "formula": "C10H17", "face": "Ru(10-15)", "about": "Part of a network of reactions for the thermal atomic layer deposition of Ru on itself. The slab was cut from the crystal at rev-vdW-DF2's lattice (a = 2.711, c = 4.276 Å), and is 7.2 Å thick, with its lowest 50% of atoms held. It has narrow (0001) terraces, between steps of both close-packed sorts. In rev-vdW-DF2's tests of this slab with Cl, CO and an adatom, a finer k-mesh than the energies' moved an energy of adsorption by up to 0.01 eV (0.6%), a wider cell (where the site was the same) by 0.01 eV (0.6%), and more held layers by 0.13 eV (7.0%), where the percentages are of those energies' mean size.", "method": "Plane-wave PAW DFT. rev-vdW-DF2 made the structures and vibrations, from starts that learned potentials proposed, and r²SCAN+rVV10, optB88-vdW and RPBE are single points on those structures. optB88-vdW is close kin to rev-vdW-DF2, so their agreement shows little, and RPBE has no dispersion, so it binds large fragments too weakly. A star marks what is adsorbed. Each fragment is alone in its cell on a clean face, where a film that grows is crowded and rough. Energies are electronic, with no zero-point energy unless they say so. The slab is Ru100, with its lowest 50 atoms held, in a cell of 1.69 nm² by 25 Å, with a dipole correction. Its k-mesh is 2×2 shifted for structures and 2×2 shifted for energies, which are extrapolated from a Gaussian smearing of 0.2 eV. Each energy had a search for lower electronic states. rev-vdW-DF2's also tested for a magnet, and the other methods have spin only where it found one. Free molecules and solids were relaxed in rev-vdW-DF2 too, in cells and meshes of their own, and each method has one cutoff for them and the slab. Atoms count as bonded within 1.22 times the sum of their covalent radii plus 0.1 Å, and hollows of different stacking aren't told apart. Wavenumbers are with the slab held still, so by the reduced mass the stretch of a bond to one of its atoms is too low, by up to about half where that atom is much the lighter.", "search": "The learned potential PET-MAD relaxed 112 starts, which were made by docking it at random sites. It then tried 96 changes to the lowest. Another learned potential relaxed 144 more starts. DFT relaxed 4 of the proposed structures.", "known_errors": ["Against 9 binding energies of H, O and small molecules on Ru, Rh and Ir, derived from measurements, the mean absolute error was 0.33 eV (29% of the mean size) in rev-vdW-DF2, 0.49 (43%) in r²SCAN+rVV10, 0.33 (29%) in optB88-vdW and 0.29 (25%) in RPBE. In rev-vdW-DF2, all of them were too strong. RPBE's error is mostly that of NH₃ and two alkanes, which it binds too weakly or not at all. In rev-vdW-DF2, 7 differences between them of over 0.2 eV (0.61 on average) were 25% off, and 100% had the right sign. So rev-vdW-DF2 missed our pass mark (0.2 eV and 25%, with differences under 50% off and 85% right in sign). Trends between faces are barely tested. No measured case had a halogen, a precursor or a large ligand, or was on Mo or a compound.", "A random 75 early fragments were searched again, about three times as hard and from another seed. In rev-vdW-DF2 that found a state over 0.1 eV lower (3% of a mean formation energy) in 6 of them, by at most 0.8 eV. The larger ones among them had had about 50 to 65 starts on PET-MAD, where later ones have 112."], "first_starts_that_became_something_else_on_PET-MAD": {"cyclo[C(CH(CH3)2)CCHCH(CH3)CH2CH2]* + H*": 4, "[CH3][CH]1[CH2][CH2][C]2([CH]([CH3])[CH3])[CH][CH]12*": 3, "cyclo[C(CH(CH3)2)CH2CH2CH(CH3)CCH]* + H*": 1}, "formation_energy_eV": {"reaction": "10 CH4(g) → cyclo[C(CH(CH3)2)CH2CH2CH(CH3)CHCH]* + 11.5 H2(g)", "rev-vdW-DF2": 5.24, "r²SCAN+rVV10": 5.86, "optB88-vdW": 5.22, "RPBE": 8.84, "range": "3.62 eV, 58% of their mean size (0.64 eV without RPBE)", "signs": "agree"}, "in_rev-vdW-DF2": {"bonded": "C to 1 Ru (×3); C to 2 Ru", "bonds_to_the_slab_Å": {"C7–Ru(s)": [2.14], "C9–Ru(s)": [2.4, 2.47], "C11–Ru(s)": [2.14], "C14–Ru(s)": [2.53]}, "own_bonds_Å": {"C1–C5": 1.52, "C5–C7": 1.52, "C7–C9": 1.45, "C9–C11": 1.46, "C11–C12": 1.54, "C12–C14": 1.54, "C12–C18": 1.54, "C11–C22": 1.53, "C5–C25": 1.53, "C22–C25": 1.53}, "bader_charge_e": -0.27, "bader_charges_e": {"C1": 0.02, "C5": 0.07, "C7": -0.15, "C9": -0.16, "C11": -0.13, "C12": 0.08, "C14": -0.07, "C18": 0.02, "C22": 0.04, "C25": 0.04}, "work_function_eV": {"clean": 4.87, "with_it": 4.23}, "d_band_centre_of_the_bonded_atoms_when_clean_eV": -1.33, "largest_move_of_a_slab_atom_Å": 0.05, "wavenumbers_cm-1": "39 54 74 94 115 133 163 191 230 241 256 268 277 320 325 350 409 439 468 496 536 580 629 713 762 792 835 873 886 891 905 932 954 974 1011 1032 1042 1073 1077 1091 1102 1129 1158 1203 1219 1259 1271 1274 1275 1295 1304 1329 1332 1347 1352 1377 1385 1397 1406 1414 1425 1444 1447 1480 2562 2705 2830 2840 2847 2885 2891 2938 2941 2949 2952 2955 2977 2994 3007 3010 3025", "poses_and_their_eV_above_it_on_the_structures_mesh": [["C to 1 Ru (×3); C to 2 Ru", 0.0], ["C to 1 Ru (×2); C to 2 Ru; H to 1 Ru", 0.01], ["C to 1 Ru (×2); C to 2 Ru; H to 1 Ru", 0.14]], "structure_Å": "C1 0.00 0.00 2.57; H2 0.36 0.16 1.54; H3 -0.02 -1.09 2.75; H4 0.75 0.45 3.25; C5 -1.37 0.63 2.78; H6 -1.63 0.53 3.86; C7 -2.49 -0.08 2.03; H8 -2.64 -1.12 2.34; C9 -3.73 0.65 1.80; H10 -4.65 0.06 1.73; C11 -3.89 2.08 2.04; C12 -5.30 2.47 2.53; H13 -6.01 1.85 1.96; C14 -5.65 3.94 2.26; H15 -4.74 4.58 2.16; H16 -6.25 4.40 3.06; H17 -6.34 4.01 1.37; C18 -5.49 2.12 4.02; H19 -6.55 2.25 4.30; H20 -4.89 2.77 4.67; H21 -5.21 1.08 4.22; C22 -2.72 2.79 2.71; H23 -2.68 3.85 2.42; H24 -2.89 2.78 3.81; C25 -1.36 2.13 2.46; H26 -0.58 2.64 3.04; H27 -1.07 2.27 1.39; Ru(s) -2.53 -0.17 -0.11; Ru(s) -3.83 2.21 -0.10; Ru(s) -5.11 4.62 -0.11"}, "run_times": ["a search for a fragment's poses with the learned potential PET-MAD (127 atoms): 1,165 s on 16 vCPUs (AMD EPYC).", "relaxations with a learned potential, and not DFT (127 atoms): 17 s on one shared H100.", "rev-vdW-DF2 relaxation of a slab, 5 runs (100 to 127 atoms): 60 to 2,223 s each on 16 vCPUs (AMD EPYC, Intel Xeon).", "rev-vdW-DF2 single point on a slab, with a search for lower electronic states, 3 runs (100 to 127 atoms): 44 to 871 s each on 16 vCPUs (AMD EPYC).", "r²SCAN+rVV10 single point on a slab, with a search for lower electronic states, 2 runs (100 to 127 atoms): 226 to 935 s each on 16 vCPUs (AMD EPYC, Intel Xeon).", "optB88-vdW single point on a slab, with a search for lower electronic states, 2 runs (100 to 127 atoms): 54 to 267 s each on 16 vCPUs (AMD EPYC, Intel Xeon).", "RPBE single point on a slab, with a search for lower electronic states, 2 runs (100 to 127 atoms): 59 to 94 s each on 16 vCPUs (Intel Xeon).", "rev-vdW-DF2 force constants of an adsorbate by finite differences in the DFT code, 5 runs (127 atoms): 1,211 to 5,024 s each on 16 vCPUs (AMD EPYC, Intel Xeon)."]}